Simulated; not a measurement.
{"material": "amorphous SiO₂/largely crystalline HfO₂ with an oxide layer of 50% C and 50% Sr", "family": "dipole layers between amorphous silica and largely crystalline hafnia", "design": {"dopant": "C", "codopant": "Sr", "share": 50}, "added_cations_1e14_per_cm2": {"C": 3.63, "Sr": 3.63}, "method": "Learned potentials made this structure. NEP89 quenched the two films, and PET-MAD relaxed them, and then, with every mass set to 25 u, melted the middle of the stack at 5000 K, held it at 3200 K for 4.5 ps, cooled it to 1400 K in 9 ps and then to 100 K, and relaxed it. r²SCAN at 500 eV (PAW, Γ point, dipole correction) then relaxed it for up to 12 steps, towards 0.12 eV/Å. Atoms tagged 0 stayed where the potentials put them, and those tagged 2 moved as one body. The undoped stacks' and crystalline oxides' values were calculated beforehand in the DFT code, with the same PAW files. A threshold shift is the vacuum step of a blank, which is the same stack with a layer of HfO₂, less this stack's. In trials with C alone, no chain of bonds joined the silica to the hafnia in 12 of 16 cells. The shift of such a cell is that of two separate faces with the oxide between them, and not of a bonded gate stack. About half of the carbon was free CO₂.", "check_against_measurements": "This method missed its check: for six elements, differences between mean shifts were 0.32 V off, where 0.25 was allowed and predicting no change gives 0.44. That supports a large change's direction, and not its size. The other quantities are unchecked. No measured shift was compared for C. Measured with Sr alone, in other stacks: the most negative of five caps of unknown dose (Kirsch et al., Applied Physics Letters, 2008), whose shifts were 0.25 to 0.6 V in size (Sivasubramani et al., VLSI Symposium 2007).", "limits": "There is no silicon channel, gate metal or fixed charge, and the layer was put at the interface by hand. The potentials have no explicit long-range electrostatics. PET-MAD's energies favour large dipoles more than r²SCAN's do, so it probably exaggerates differences between layers. The slab's free faces can set its gap. The melt's height is fixed by an assumed volume for each oxide, which the added thickness mostly repeats.", "note": "This is one small glass. Its step scatters from glass to glass by 0.6 to 1.2 V, depending on the layer, so only the mean of many is a prediction. A state's shares are as the DFT code divides it among the atoms, and another division would give other shares.", "zero_of_the_shifts": "The blank only adds HfO₂ to HfO₂, which should shift nothing, yet its vacuum step lies 0.26 ± 0.05 V from that of the stack with no layer, for an unknown cause. So the zero of these shifts is unsure by about that much, and those from the blank were mostly more negative than the measured ones.", "threshold_shift_of_all_cells_V": {"mean": -0.908, "standard_error": 0.102, "cells": 125, "mean_from_the_stack_with_no_layer": -0.639}, "r2SCAN": {"vacuum_step_hafnia_less_silica_eV": 1.0, "slab_gap_eV": 2.409, "highest_filled_state_shares": {"O": 0.95, "Si": 0.0, "Hf": 0.05, "Sr": 0.0, "C": 0.0}, "lowest_empty_state_shares": {"O": 0.46, "Si": 0.08, "Hf": 0.0, "Sr": 0.0, "C": 0.45}, "threshold_shift_V": -2.825, "largest_force_left_eV_per_angstrom": 0.502, "dopants": {"C": {"effective_coordination_number": 2.47, "oxygen_bond_angstrom": 1.224, "share_of_its_oxygens_on_Si": 0.1, "share_of_its_oxygens_on_Hf": 0.5}, "Sr": {"effective_coordination_number": 5.28, "oxygen_bond_angstrom": 2.528, "share_of_its_oxygens_on_Si": 0.31, "share_of_its_oxygens_on_Hf": 0.62}}, "Si_O_Si_bridges": 45, "oxygens_on_one_Si": 6, "O_O_bonds": 0}, "structure_from_the_learned_potentials": {"cell_angstrom": [10.5, 10.5, 30.0], "elements": "O Si O O O O O O Si Si O O O Si O O O Si O O Si O O O Si Si O Si Si Si Si O O O O O O Si Si O Si O Si O O O O O Si Si O O O Si O O O Si O O Si O Si O O Si Si O O O O O Hf O O O Hf O O O O O O O O O Hf O Hf O O O O O O O Hf O O O O O Hf O Hf O O O Hf O Hf Hf Hf O O O Hf O Hf Hf O O O Hf Hf O Hf O Hf O O Hf O O O Hf O Hf Hf Hf O Hf O O O O O Sr O Sr Sr O C Sr O O O C O C O O C O", "tags": "11000011000111110101000110110001100010001001010111000100100101010110100021211122221122221212212211122111121222221212111121122122212211111212211111111111111111111111", "positions_angstrom": [[9.458, 4.626, 13.024], [0.716, 1.197, 9.431], [7.84, 9.416, 5.909], [8.157, 5.403, 7.698], [1.144, 0.239, 6.156], [3.814, 4.537, 5.896], [1.828, 6.75, 10.972], [7.098, 0.89, 9.889], [5.002, 1.686, 6.431], [2.759, 5.348, 6.859], [5.724, 2.92, 5.685], [6.317, 2.872, 13.975], [4.543, 0.484, 10.186], [4.282, 0.408, 11.865], [7.311, 5.303, 11.717], [5.875, 7.331, 12.494], [7.448, 3.324, 9.206], [9.599, 6.012, 14.054], [1.737, 1.59, 8.278], [5.483, 9.96, 12.377], [8.158, 5.497, 6.07], [0.932, 2.723, 5.958], [3.029, 6.828, 6.277], [9.312, 4.878, 10.149], [9.5, 8.553, 12.063], [9.995, 9.21, 8.961], [9.757, 8.57, 10.424], [8.679, 4.488, 11.619], [6.322, 9.556, 6.475], [4.019, 7.942, 6.893], [8.679, 4.283, 8.748], [5.189, 5.812, 10.296], [7.977, 9.083, 12.339], [1.177, 5.092, 6.758], [6.14, 9.698, 8.093], [0.122, 8.522, 5.913], [8.505, 2.799, 11.504], [4.744, 5.787, 8.755], [5.435, 4.437, 6.14], [9.903, 0.354, 9.011], [5.785, 5.837, 11.834], [5.652, 0.36, 5.814], [0.051, 3.935, 6.535], [4.927, 4.706, 12.664], [9.838, 3.474, 7.93], [5.964, 2.854, 11.227], [8.956, 8.503, 7.949], [2.852, 10.288, 12.41], [1.27, 0.238, 12.407], [7.27, 2.381, 10.483], [4.578, 7.365, 8.329], [5.369, 8.294, 6.061], [9.338, 4.465, 5.582], [6.472, 8.816, 13.007], [8.583, 6.984, 5.67], [2.973, 9.179, 6.802], [1.225, 0.697, 10.808], [1.333, 9.26, 6.759], [5.412, 1.902, 7.976], [4.211, 1.899, 12.598], [9.041, 8.372, 6.327], [6.56, 9.076, 14.589], [1.845, 1.586, 6.658], [0.742, 3.032, 10.094], [5.596, 4.886, 7.702], [5.368, 3.09, 12.73], [5.727, 0.569, 9.025], [3.397, 1.702, 6.248], [9.637, 7.145, 12.831], [3.217, 5.222, 8.441], [0.969, 8.95, 8.316], [6.674, 5.241, 5.441], [6.586, 7.716, 24.133], [4.236, 2.519, 20.926], [0.042, 5.977, 24.506], [5.598, 5.886, 16.957], [7.535, 6.112, 16.844], [1.332, 9.933, 19.558], [2.484, 9.473, 24.553], [5.289, 9.465, 24.502], [2.803, 4.218, 22.729], [0.083, 4.229, 22.543], [3.064, 8.581, 10.28], [4.668, 9.302, 17.029], [2.485, 5.967, 24.547], [8.058, 0.719, 22.742], [6.584, 0.716, 24.129], [7.73, 9.47, 24.559], [3.108, 2.838, 19.096], [0.089, 0.72, 22.546], [9.289, 0.723, 18.706], [0.034, 2.48, 24.497], [2.808, 0.718, 22.738], [4.825, 4.072, 18.831], [5.339, 7.71, 22.544], [8.061, 7.723, 22.748], [6.628, 9.98, 16.45], [7.781, 8.58, 17.299], [9.303, 9.711, 20.892], [5.332, 4.215, 22.536], [2.478, 2.472, 24.548], [4.023, 9.527, 20.812], [5.879, 3.928, 20.561], [0.207, 9.513, 12.594], [5.471, 0.638, 20.306], [0.091, 7.734, 22.553], [7.598, 1.23, 16.202], [8.055, 4.224, 22.736], [3.923, 5.967, 23.02], [7.726, 2.469, 24.548], [9.173, 5.973, 23.032], [1.335, 4.222, 24.126], [4.307, 6.18, 18.705], [5.338, 0.712, 22.541], [3.943, 0.873, 18.918], [5.288, 5.961, 24.498], [8.857, 2.426, 17.522], [9.542, 2.471, 20.986], [3.066, 9.392, 19.034], [8.085, 9.572, 19.195], [5.284, 2.468, 24.495], [5.62, 7.6, 18.973], [10.148, 2.509, 16.103], [1.341, 7.723, 24.136], [1.335, 0.722, 24.131], [8.37, 7.525, 19.867], [3.924, 9.468, 23.025], [7.73, 5.966, 24.557], [9.168, 2.473, 23.023], [7.06, 5.512, 20.561], [0.04, 9.481, 24.517], [3.919, 2.469, 23.018], [1.488, 2.204, 20.161], [6.712, 9.441, 20.682], [2.071, 4.624, 19.437], [0.362, 3.929, 20.36], [0.359, 5.818, 14.964], [6.581, 4.217, 24.124], [0.038, 0.703, 20.397], [9.177, 9.473, 23.037], [2.809, 7.721, 22.741], [6.298, 7.343, 20.761], [4.501, 6.033, 20.774], [9.198, 6.223, 18.289], [2.843, 7.444, 18.45], [7.714, 4.109, 17.049], [4.493, 0.666, 15.865], [5.469, 3.22, 16.412], [10.022, 3.646, 18.618], [0.955, 4.978, 17.116], [8.782, 2.159, 14.128], [2.583, 4.036, 11.086], [9.104, 6.512, 19.538], [1.851, 1.637, 15.579], [6.755, 2.226, 20.232], [0.821, 1.392, 13.387], [9.733, 5.871, 20.449], [3.925, 10.238, 16.547], [6.529, 0.156, 18.466], [2.446, 7.67, 10.631], [2.678, 10.198, 16.837], [2.846, 3.145, 17.126], [1.686, 3.535, 10.599], [8.238, 6.176, 14.978]]}, "structure_after_r2SCAN": {"cell_angstrom": [10.5, 10.5, 30.0], "elements": "O Si O O O O O O Si Si O O O Si O O O Si O O Si O O O Si Si O Si Si Si Si O O O O O O Si Si O Si O Si O O O O O Si Si O O O Si O O O Si O O Si O Si O O Si Si O O O O O Hf O O O Hf O O O O O O O O O Hf O Hf O O O O O O O Hf O O O O O Hf O Hf O O O Hf O Hf Hf Hf O O O Hf O Hf Hf O O O Hf Hf O Hf O Hf O O Hf O O O Hf O Hf Hf Hf O Hf O O O O O Sr O Sr Sr O C Sr O O O C O C O O C O", "tags": "11000011000111110101000110110001100010001001010111000100100101010110100021211122221122221212212211122111121222221212111121122122212211111212211111111111111111111111", "positions_angstrom": [[9.688, 4.481, 12.828], [0.789, 1.056, 9.43], [7.84, 9.416, 5.909], [8.157, 5.403, 7.698], [1.144, 0.239, 6.156], [3.814, 4.537, 5.896], [1.567, 6.141, 11.156], [7.127, 0.846, 9.828], [5.002, 1.686, 6.431], [2.759, 5.348, 6.859], [5.724, 2.92, 5.685], [6.607, 2.703, 13.64], [4.569, 0.35, 10.168], [4.396, 0.239, 11.855], [7.348, 5.166, 11.709], [5.899, 7.198, 12.359], [7.448, 3.324, 9.206], [9.914, 5.845, 13.872], [1.737, 1.59, 8.278], [5.623, 9.813, 12.302], [8.158, 5.497, 6.07], [0.932, 2.723, 5.958], [3.029, 6.828, 6.277], [9.349, 4.856, 10.113], [9.598, 8.418, 11.963], [9.995, 9.21, 8.961], [9.926, 8.444, 10.353], [8.728, 4.394, 11.561], [6.322, 9.556, 6.475], [4.019, 7.942, 6.893], [8.679, 4.283, 8.748], [5.218, 5.705, 10.267], [8.052, 8.898, 12.004], [1.177, 5.092, 6.758], [6.14, 9.698, 8.093], [0.122, 8.522, 5.913], [8.504, 2.72, 11.422], [4.744, 5.787, 8.755], [5.435, 4.437, 6.14], [9.903, 0.354, 9.011], [5.819, 5.688, 11.799], [5.652, 0.36, 5.814], [0.051, 3.935, 6.535], [4.96, 4.547, 12.608], [9.838, 3.474, 7.93], [5.874, 2.763, 11.04], [8.956, 8.503, 7.949], [2.985, 10.082, 12.403], [1.419, 0.023, 12.176], [7.265, 2.332, 10.431], [4.578, 7.365, 8.329], [5.369, 8.294, 6.061], [9.338, 4.465, 5.582], [6.627, 8.619, 12.806], [8.583, 6.984, 5.67], [2.973, 9.179, 6.802], [1.494, 0.206, 10.534], [1.333, 9.26, 6.759], [5.412, 1.902, 7.976], [4.314, 1.724, 12.604], [9.041, 8.372, 6.327], [6.977, 8.725, 14.333], [1.845, 1.586, 6.658], [0.554, 2.586, 10.357], [5.596, 4.886, 7.702], [5.453, 2.949, 12.605], [5.732, 0.546, 9.017], [3.397, 1.702, 6.248], [9.767, 7.021, 12.698], [3.217, 5.222, 8.441], [0.969, 8.95, 8.316], [6.674, 5.241, 5.441], [7.541, 7.283, 23.569], [5.192, 2.053, 20.373], [0.998, 5.544, 23.942], [5.931, 5.28, 16.35], [7.826, 5.717, 16.665], [2.183, 9.68, 18.88], [3.439, 9.041, 23.989], [6.244, 9.032, 23.938], [3.758, 3.785, 22.165], [1.038, 3.796, 21.979], [2.879, 7.957, 10.55], [5.366, 8.994, 16.624], [3.44, 5.535, 23.983], [9.014, 0.286, 22.178], [7.54, 0.284, 23.565], [8.686, 9.037, 23.995], [3.951, 2.388, 18.579], [1.045, 0.287, 21.982], [10.1, 0.376, 18.201], [0.99, 2.048, 23.933], [3.764, 0.286, 22.174], [5.622, 3.61, 18.351], [6.295, 7.277, 21.98], [9.016, 7.29, 22.184], [7.353, 9.688, 16.097], [8.614, 8.351, 16.806], [10.25, 9.295, 20.325], [6.287, 3.782, 21.972], [3.434, 2.04, 23.984], [4.921, 9.116, 20.185], [6.804, 3.502, 19.996], [0.268, 9.423, 12.535], [6.328, 0.236, 19.775], [1.046, 7.302, 21.989], [8.195, 0.992, 15.802], [9.01, 3.792, 22.172], [4.878, 5.534, 22.456], [8.681, 2.037, 23.984], [10.128, 5.54, 22.468], [2.29, 3.789, 23.562], [4.916, 5.629, 18.212], [6.293, 0.279, 21.977], [4.813, 0.516, 18.343], [6.243, 5.528, 23.934], [9.503, 2.138, 17.259], [10.44, 2.105, 20.417], [3.904, 9.038, 18.441], [8.991, 9.171, 18.695], [6.239, 2.035, 23.931], [6.706, 6.721, 18.23], [10.687, 2.291, 15.709], [2.296, 7.29, 23.572], [2.291, 0.289, 23.567], [9.255, 7.12, 19.348], [4.88, 9.036, 22.461], [8.686, 5.533, 23.993], [10.124, 2.041, 22.459], [8.012, 5.063, 20.111], [0.996, 9.048, 23.953], [4.874, 2.036, 22.454], [2.388, 1.878, 19.706], [7.574, 8.941, 20.105], [3.003, 4.324, 18.833], [1.271, 3.589, 19.848], [0.8, 5.669, 14.56], [7.536, 3.784, 23.56], [0.911, 0.345, 19.859], [10.132, 9.04, 22.473], [3.765, 7.288, 22.177], [7.204, 6.866, 20.171], [5.397, 5.643, 20.213], [9.976, 5.818, 17.733], [3.664, 7.1, 17.955], [8.229, 3.764, 16.923], [5.195, 0.279, 15.326], [6.078, 2.726, 16.032], [10.862, 3.294, 18.142], [1.581, 4.667, 16.576], [9.183, 2.05, 13.887], [2.233, 3.611, 11.62], [9.989, 6.116, 18.965], [2.348, 1.27, 15.156], [7.694, 1.842, 19.539], [1.024, 1.383, 12.88], [10.696, 5.513, 19.856], [4.62, 9.882, 16.019], [7.344, -0.243, 18.036], [2.223, 7.049, 10.855], [3.366, 9.807, 16.235], [3.531, 2.645, 16.626], [1.407, 3.034, 11.101], [8.611, 5.88, 14.822]]}, "run_times": ["melt and quench of 2 cells with the learned potential PET-MAD, 64 runs (164 atoms): 3,120 to 6,365 s each on 4 vCPUs (AMD EPYC, Intel Xeon).", "r²SCAN relaxation, 126 runs (164 atoms): 110 to 1,113 s each on 16 vCPUs (AMD EPYC, Intel Xeon).", "HSE06 single point, 4 runs (164 atoms): 417 to 576 s each on 16 vCPUs (AMD EPYC)."]}